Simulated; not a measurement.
{"formula": "Al23B50", "space_group": "P-1", "property": "plasma frequency and Fermi velocity", "method": {"name": "r²SCAN", "program": "The DFT code and BoltzTraP2 26.3.1", "known_error": "In our tests on 28 metals, its plasma frequencies missed the measured ones by 13% in the median and were mostly too high, most of all in the magnets Fe and FeSn, at 1.7 and 2.6 times the measured."}, "caution": "Some of these results are doubtful; see the notes after them.", "structure": {"cell": {"a": 6.101, "b": 10.211, "c": 10.198, "alpha": 95.7, "beta": 96.84, "gamma": 95.44}, "sites": [["Al", "1a", 0, 0, 0], ["Al", "2i", 0.0397, 0.5991, 0.119], ["Al", "2i", 0.1207, 0.802, 0.3622], ["Al", "2i", 0.1565, 0.3943, 0.4726], ["Al", "2i", 0.1952, 0.9955, 0.6031], ["Al", "2i", 0.2314, 0.6071, 0.7213], ["Al", "2i", 0.2818, 0.1984, 0.8415], ["Al", "2i", 0.3068, 0.8012, 0.9532], ["Al", "2i", 0.3567, 0.3949, 0.0836], ["Al", "2i", 0.3896, 0.0069, 0.2007], ["Al", "2i", 0.4419, 0.5985, 0.3203], ["Al", "2i", 0.4675, 0.1992, 0.4331], ["B", "2i", 0.0199, 0.6332, 0.8936], ["B", "2i", 0.0197, 0.9661, 0.2269], ["B", "2i", 0.0602, 0.2334, 0.0128], ["B", "2i", 0.0605, 0.5679, 0.3462], ["B", "2i", 0.0982, 0.8311, 0.1351], ["B", "2i", 0.1003, 0.1666, 0.4672], ["B", "2i", 0.14, 0.4337, 0.2532], ["B", "2i", 0.1399, 0.7667, 0.5865], ["B", "2i", 0.1795, 0.0331, 0.3739], ["B", "2i", 0.18, 0.3665, 0.7072], ["B", "2i", 0.22, 0.9671, 0.8265], ["B", "2i", 0.2213, 0.6339, 0.4922], ["B", "2i", 0.2595, 0.2323, 0.6148], ["B", "2i", 0.2603, 0.5657, 0.9479], ["B", "2i", 0.298, 0.8332, 0.7335], ["B", "2i", 0.3, 0.1668, 0.0662], ["B", "2i", 0.34, 0.4334, 0.8538], ["B", "2i", 0.3397, 0.7661, 0.1871], ["B", "2i", 0.3805, 0.3669, 0.3066], ["B", "2i", 0.383, 0.0348, 0.9721], ["B", "2i", 0.4202, 0.6329, 0.0937], ["B", "2i", 0.4198, 0.9657, 0.4276], ["B", "2i", 0.4584, 0.233, 0.2134], ["B", "2i", 0.4584, 0.5661, 0.5466], ["B", "2i", 0.4997, 0.1665, 0.6665]], "relaxed_in": "r²SCAN", "starting_structure": "a calculated one from the Materials Project"}, "values": {"plasma_frequency_eV": null, "rms_fermi_velocity_1e5_m_per_s": null, "resistivity_times_mean_free_path_1e-16_ohm_m2": null}, "ground_state": {"method": "r²SCAN", "program": "dft", "energy_above_hull_meV_per_atom": 0, "magnetic_order": "none"}, "notes_on_the_results": {"notes": ["The sums over the Fermi surface are at 300 K, without spin–orbit coupling. The plasma frequency is Drude's, unscreened. All electrons are taken to have one mean free path λ, which isn't calculated. Correlations that make electrons heavier are left out. The figures below failed a check, so they are only a guide, and aren't given as values.", "The plasma frequency is 6.72 eV at 8° from [11−1], 6.05 at 15° from [011] and 5.58 at 25° from a, with a root mean square of 6.13. The root-mean-square velocity is 11.5 × 10⁵ m/s. On their own k-mesh, these sums have 0.093 states per eV and atom at the Fermi level.", "The resistivity times λ is 13.7 × 10⁻¹⁶ Ω m² at 7° from [11−1], 16.6 at 13° from [011] and 18.8 at 28° from a, with a harmonic mean of 16.1.", "These figures aren't quite converged: between the two densest k-meshes that were used, the lowest, the middle and the highest plasma frequency differ by 0.40, 0.23 and 0.38 eV, and their root mean square by 6%.", "These figures fail our check of the slopes at some points, where the interpolated ones are about 6% too shallow."]}, "run_times": {"this_property": ["r²SCAN single point with band energies, 31 runs (73 atoms, 84 k-points): from 54 s (bands at 68 k-points) to 8.1 min (bands at 631 k-points) on 16 vCPUs (AMD EPYC), summing to 1.9 h.", "BoltzTraP2, band interpolation and Boltzmann transport, 4 runs (73 atoms, 12 bands): from 4 s (68 irreducible k-points) to 16 s (1,387 irreducible k-points) on 4 vCPUs (Intel Xeon), summing to 37 s.", "BoltzTraP2, band interpolation and Boltzmann transport, 2 runs (73 atoms, 12 bands): 37 s (3,782 irreducible k-points) and 5.9 min (10,837 irreducible k-points) on 32 vCPUs.", "Together these used 34 vCPU-hours."]}}